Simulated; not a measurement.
{"formula": "LaGdOs2P2O2", "space_group": "P4mm", "property": "Mössbauer parameters", "of": {"nucleus": "155Gd"}, "method": {"name": "r²SCAN", "program": "dft", "known_error": "In our tests its isomer shifts missed 17 measured ones by 0.02 mm/s on average, of a range of 0.7."}, "notes": ["The parameters are for atoms at rest. Velocities are for the γ ray of 86.5 keV. The coupling is eQVzz, for the ground level's tabulated quadrupole moment Q of +1270 mb (Stone, IAEA, INDC(NDS)-0833, 2021).", "The isomer shift is against a source in SmPd₃, from the density at the nucleus by a straight line that is fitted to the measured shifts of 17 sites. Thirteen of those sites are in closely related silicides, and none is in an oxide. In our tests on three metals, Vzz was 0.4 to 1.6 times the measured one.", "Spin–orbit coupling is left out, which can move the gradients at and beside Gd and Os. In our tests it moved some heavy elements' by next to nothing, and Bi's in Bi₂Se₃ by over half.", "The gradients are those of the magnetic state, whose order, uneven filling of the orbitals or slight distortion can give a site a gradient or an asymmetry that the structure's symmetry forbids.", "The remaining notes are on the crystal's structure and ground state.", "r²SCAN can choose the wrong magnetic order in a metal."], "caution": "The crystal's structure or ground state is in some doubt; see the notes after the results.", "values": {"sites": {"Gd": {"isomer_shift_mm_per_s": 0.54, "quadrupole_coupling_mm_per_s": 5.03, "Vzz_1e21_V_per_m2": 11.4, "asymmetry": 0, "Vzz_axis": "along c"}}}, "structure": {"cell": {"a": 4.024, "c": 8.277}, "sites": [["La", "1a", 0, 0, 0], ["Gd", "1b", 0.5, 0.5, 0.2822], ["Os", "2c", 0.5, 0, 0.6351], ["P", "1a", 0, 0, 0.4931], ["P", "1b", 0.5, 0.5, 0.7802], ["O", "2c", 0.5, 0, 0.1514]], "relaxed_in": "r²SCAN", "starting_structure": "a calculated one from the Open Quantum Materials Database"}, "ground_state": {"method": "r²SCAN", "program": "dft", "energy_above_hull_meV_per_atom": 3, "magnetic_order": "antiferromagnetic", "kind_of_order_is_decided_in_this_method": false}, "notes_on_the_results": {"notes": ["No hyperfine field is given, since in our tests at Eu and Gd its contact part was 3 to 8 times the whole measured field.", "The remaining notes are on the crystal's structure and ground state.", "The magnetic order is undecided, since the lowest states are too close to rank with confidence.", "The ground state's bands, in r²SCAN, touch or overlap only slightly, and that functional can close a real gap."]}, "run_times": {"this_property": ["r²SCAN single point with electric field gradients, 2 runs (16 atoms, spin-polarised): 36 s (360 k-points) and 52 s (720 k-points) on 16 vCPUs (AMD EPYC)."]}}